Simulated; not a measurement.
{"formula": "MnCr2Se6", "space_group": "C2/m", "property": "one free layer's structure and bands, and the energy to peel it off the crystal", "method": {"name": "r²SCAN+rVV10", "program": "dft", "known_error": "Layers with moments or a Hubbard U are all but untested against measurement, and in our tests of r²SCAN+rVV10 on others its exfoliation energies lay within the wide scatter of measurements for three crystals and 35% under the one measurement for a fourth, and of gapless layers only graphene has been compared, whose work function it put 0.3 eV too low."}, "notes": ["Energies are for each Å² that the layer has in the crystal.", "The layer's values leave out spin–orbit coupling.", "The free layer keeps the order of spins that it has within the crystal, and no other was tried.", "r²SCAN can give a metal moments that the real one lacks, so the layer's may be false, and so may the bands that it has with them.", "The shortest contact between the crystal's layers is Se–Se.", "The layer was relaxed with about 14 Å of vacuum between its images, keeping its symmetry, and wasn't tested for distortions or unstable vibrations. Its cell is converged to about 0.3% by its stress, with any steps made between relaxations in fixed cells.", "The space group and the ground state are the bulk crystal's, as are the sizes of the errors in the later notes, though their warnings about the method hold for the layer too.", "The remaining notes are on the crystal's structure and ground state.", "Without a U, r²SCAN+rVV10 can turn an insulating sulfide or selenide with moments into a metal, as r²SCAN did GaV₄S₈ in our tests, though most such metals had no gap in HSE06 either.", "r²SCAN+rVV10 can give a metal moments that are too large, or that the real one lacks, and can choose the wrong order."], "caution": "Some of these results are doubtful; see the notes after them.", "structure": {"free_layer": {"layer_group_in_its_standard_setting": "c2/m11", "cell": {"a": 3.449, "b": 9.085, "gamma": 100.94}, "columns": ["element", "x", "y", "height_Å", "moment_within_its_sphere_μB"], "atoms": [["Mn", 0.0, 0.0, 0.0, 3.15], ["Cr", 0.6712, 0.3425, -0.011, 2.65], ["Cr", 0.3288, 0.6575, 0.011, 2.65], ["Se", 0.2223, 0.4446, -1.56, -0.19], ["Se", 0.5557, 0.1113, -1.45, -0.16], ["Se", 0.8886, 0.7772, -1.449, -0.17], ["Se", 0.1114, 0.2228, 1.449, -0.17], ["Se", 0.4443, 0.8887, 1.45, -0.16], ["Se", 0.7777, 0.5554, 1.56, -0.19]], "relaxed_in": "r²SCAN+rVV10"}, "bulk_crystal": {"cell": {"a": 12.906, "b": 3.535, "c": 8.343, "beta": 104.61}, "sites": [["Mn", "2a", 0, 0, 0], ["Cr", "4i", 0.3315, 0, 0.6628], ["Se", "4i", 0.0285, 0, 0.3052], ["Se", "4i", 0.3072, 0, 0.3591], ["Se", "4i", 0.3628, 0, 0.9713]], "relaxed_in": "r²SCAN+rVV10", "starting_structure": "a calculated one from the Alexandria database"}}, "values": {"exfoliation_energy_meV_per_Å2": 25.4, "exfoliation_energy_meV_per_atom": 91, "exfoliation_energy_from_a_better_stacking_meV_per_Å2": 25.9, "layer_band_gap_eV": 0.0, "layer_states_at_fermi_level_per_eV_per_atom": 0.41, "layer_work_function_eV": 5.92, "layer_magnetic_order": "ferromagnetic", "layer_net_moment_μB_per_formula_unit": 7.66, "layer_thickness_between_outermost_nuclei_Å": 3.12, "layer_strain_when_freed_percent": {"least": -2.7, "greatest": -2.4}, "layer_spacing_in_the_crystal_Å": 5.68, "shortest_contact_between_layers_Å": 3.48}, "ground_state": {"method": "r²SCAN+rVV10", "program": "dft", "energy_above_hull_meV_per_atom": 17, "magnetic_order": "ferromagnetic"}, "notes_on_the_results": {"notes": ["By an estimate from runs of rigid layers, the crystal would gain 0.5 meV/Å² by sliding its layers to another stacking."]}, "run_times": {"this_property": ["r²SCAN+rVV10 single point, 10 runs (9 atoms, spin-polarised): from 27 s (96 k-points, cell with vacuum) to 2.5 min (1,152 k-points) on 16 vCPUs (AMD EPYC), summing to 13 min.", "r²SCAN+rVV10 relaxation in a fixed cell, 6 runs (9 atoms, 96 k-points, spin-polarised, cell with vacuum): from 38 s (4 steps) to 52 s (6 steps) on 16 vCPUs (AMD EPYC), summing to 4.6 min.", "r²SCAN+rVV10 single point with band energies (9 atoms, 96 k-points, bands at 114 k-points, spin-polarised, cell with vacuum): 58 s on 16 vCPUs (AMD EPYC).", "Together these used 4.9 vCPU-hours."]}}